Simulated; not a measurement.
{"formula": "SrCa2YPt", "space_group": "P4/mmm", "property": "plasma frequency and Fermi velocity", "method": {"name": "r²SCAN", "program": "The DFT code and BoltzTraP2 26.3.1", "known_error": "In our tests on 28 metals, its plasma frequencies missed the measured ones by 13% in the median and were mostly too high, most of all in the magnets Fe and FeSn, at 1.7 and 2.6 times the measured."}, "notes": ["BoltzTraP2 interpolated the bands from 120 irreducible k-points. The sums over the Fermi surface are at 300 K, without spin–orbit coupling. The plasma frequency is Drude's, unscreened. All electrons are taken to have one mean free path λ, which isn't calculated. Correlations that make electrons heavier are left out."], "structure": {"cell": {"a": 5.762, "c": 5.467}, "sites": [["Sr", "1a", 0, 0, 0], ["Ca", "2e", 0, 0.5, 0.5], ["Y", "1c", 0.5, 0.5, 0], ["Pt", "1d", 0.5, 0.5, 0.5]], "relaxed_in": "r²SCAN", "starting_structure": "a calculated one from the Alexandria database"}, "values": {"plasma_frequency_eV": 2.58, "rms_fermi_velocity_1e5_m_per_s": 4.06, "resistivity_times_mean_free_path_1e-16_ohm_m2": 32.1, "lowest_plasma_frequency_eV": 2.32, "highest_plasma_frequency_eV": 3.03, "resistivity_times_mean_free_path_along_best_axis_1e-16_ohm_m2": 22.4, "resistivity_times_mean_free_path_along_worst_axis_1e-16_ohm_m2": 41.0}, "ground_state": {"method": "r²SCAN", "program": "dft", "energy_above_hull_meV_per_atom": 84, "magnetic_order": "none"}, "notes_on_the_results": {"notes": ["The plasma frequency is 2.32 eV in the ab plane and 3.03 along c, with a root mean square of 2.58. On their own k-mesh, these sums have 0.56 states per eV and atom at the Fermi level.", "The resistivity times λ is 41.0 × 10⁻¹⁶ Ω m² in the ab plane and 22.4 along c, with a harmonic mean of 32.1."]}, "run_times": {"this_property": ["r²SCAN single point with band energies, 2 runs (5 atoms, 250 k-points): 8 s (bands at 120 k-points) and 15 s (bands at 54 k-points) on 4 vCPUs.", "r²SCAN single point with band energies (5 atoms, 250 k-points, bands at 320 k-points): 7 s on 16 vCPUs (AMD EPYC).", "BoltzTraP2, band interpolation and Boltzmann transport, 2 runs (5 atoms, 6 bands): 3 s (54 irreducible k-points) and 3 s (120 irreducible k-points) on 4 vCPUs (AMD EPYC).", "Together these used 3.8 vCPU-minutes."]}}